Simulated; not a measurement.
{"formula": "VNi2Al3", "space_group": "P4/mmm", "property": "Bader charges", "method": {"name": "r²SCAN, with Bader's analysis of the density", "program": "our DFT code", "known_error": "In our tests on over 100 crystals, our DFT code's and VASP's mean charges of an element differed by 0.01 e in the median, and by about 0.3 e at most, in perchlorates, where our DFT code's match a calculation with all the electrons."}, "notes": ["Sites are numbered by element in the order of the structure's list, and are given only where an element's atoms differ by 0.05 e or more.", "A Bader charge is not an oxidation state: in a salt it's usually smaller, and in an alloy it also counts how the atoms share the space.", "Our own script averages the atoms' charges, and gives any maximum of the density on a bond between two like atoms of a non-metal or metalloid to those atoms.", "Electrons between the atoms, as in an electride, count as an atom's unless the density has a maximum there."], "caution": "The crystal's structure or ground state is in some doubt; see the notes after the results.", "structure": {"cell": {"a": 2.797, "c": 9.739}, "sites": [["V", "1a", 0, 0, 0], ["Ni", "2g", 0, 0, 0.3482], ["Al", "1d", 0.5, 0.5, 0.5], ["Al", "2h", 0.5, 0.5, 0.1973]], "relaxed_in": "r²SCAN", "starting_structure": "a calculated one from the Alexandria database"}, "values": {"mean_charges_e": {"V": 0.22, "Ni": -2.02, "Al": 1.28}, "charges_of_unlike_sites_e": {"Al1": 1.92, "Al2": 0.96}, "mean_basin_volumes_Å3": {"V": 14.2, "Ni": 18.2, "Al": 8.6}}, "ground_state": {"method": "r²SCAN", "program": "our DFT code", "energy_above_hull_meV_per_atom": 22, "magnetic_order": "antiferromagnetic"}, "notes_on_the_results": {"notes": ["The remaining notes are on the crystal's structure and ground state.", "Only some starts reach its moments, and DFT often gives such a metal moments that the real one lacks, so this one's may not be real."]}, "run_times": {"this_property": ["Our DFT code, r²SCAN single point with Bader charges (12 atoms, 588 k-points, spin-polarised): 20 s on 16 vCPUs (AMD EPYC)."]}}